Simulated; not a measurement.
{"material": "amorphous Nd₂Zn₂O₅ on Si", "family": "amorphous insulators on silicon, germanium and other cubic channels", "design": {"channel": "Si", "host": "Nd", "guest": "Zn", "share": 0.5, "nitrogen": 0}, "what": "one periodic stack of amorphous Nd₂Zn₂O₅ and Si(001), with two interfaces", "formula": "Nd26Zn26O81Si88", "method": "A stack is periodic, with two abrupt interfaces on Si(001), and has no native oxide, interlayer, hydrogen or fixed charge. The insulator has just enough extra anions to take the electrons of the faces' cut bonds. The insulator was melted and quenched between the faces by the learned potential PET-MAD, with every mass set to 25 u, under restraints that keep the channel whole, its back bonds free of anions, the anions apart and the film unpolarised. Then r²SCAN relaxed it for up to about eight steps at one k-point, with the channel's inner planes held, and lined up the two sides by the potentials at their atoms. The insulator's edges are medians over 6 cells of the glass alone, which PET-MAD quenched and r²SCAN relaxed. They are from PBE0 with 1/ε∞ of exact exchange, in one snapshot of PET-MAD's zero-point and 300 K vibrations. The channel's edges are HSE06's at r²SCAN's lattice, with the valence edge raised as spin–orbit coupling raises r²SCAN's. The code is our DFT code, but for the channel's lattice and spin–orbit shift and the glass's ε∞, which are VASP's.", "check_against_measurements": {"summary": "This method failed its check, against internal photoemission from one group on 12 channels and photoemission from seven groups on silicon. Between channels, a change in the insulator's conduction edge over the channel's valence edge was 0.68 eV off (root mean square), where 0.5 was allowed and predicting no change gives 0.70. A change of insulator was 0.69 eV off for electrons, against 0.64, and 0.87 for holes, against 0.92. Without silica, both were about twice as far off as predicting no change. Against internal photoemission, the conduction edges of insulators other than silica lay 0.5 eV too low on silicon, on average, and 0.5 eV too high on germanium. Barriers for holes were 0.7 eV too high on average, and Al₂O₃'s and HfO₂'s on silicon 0.9 to 2.3 eV too high. Nine of the alloy channels weren't compared, SiGe among them. The channel's gap, which the barrier for electrons subtracts, is unchecked, as are the density, the permittivity and the bonds.", "properties": {}}, "known_limit": "Where our DFT code holds a lanthanide's 4f shell in the core, it uses pslibrary's PAW files with an added f projector. That projector was set by agreement with VASP, so a repeat in VASP isn't wholly independent.", "caveats": ["The potential feels no long-range field, and it sets where the ions near the interface end up, and so the interface's dipole. Melting eight pairs again in r²SCAN moved their mean barriers by up to 0.7 eV, and the standard errors leave that out.", "A stack has a gap if r²SCAN gives it over 0.3 eV at its one k-point. The others are averaged in, and the mean is unsound if they are the majority.", "The learned potential treated Nd as La. DFT has Nd with its 4f shell in the core, so the edges leave out any 4f levels.", "By our own rule, a cell is partly crystallised if its cations' strongest Bragg peak is over half a perfect crystal's. Glassy ones have 0.15 to 0.4 of it, and some lie between.", "The hybrid's gaps of these glasses can miss those of real films by about 2 eV either way. Silica's is 9.9 eV against a measured 8.9 (Afanas'ev and Stesmans, 2000)."], "this_stack": {"electron_barrier_ev": 0.874, "hole_barrier_ev": 2.33, "r2scan_gap_at_one_k_point_ev": 1.16}, "mean_of_all_stacks": {"electron_barrier_ev": 0.673, "hole_barrier_ev": 2.53, "percent_with_a_gap": 70.0}, "partly_crystallised": false, "strongest_bragg_peak_of_the_cations": 0.185, "mean_atom_of_the_channel_faces": {"bonds_to_insulator_anions": 2.0, "bonds_to_insulator_cations": 0.0, "bonds_along_the_face": 0.0, "share_with_under_four_bonds": 0.0}, "largest_force_left_ev_angstrom": 0.355, "quench_ps": 14.4, "structure_from_learned_potential": {"lattice_angstrom": [[10.88, 0.0, 0.0], [0.0, 10.88, 0.0], [0.0, 0.0, 31.959]], "sites_fractional": [["Si", 0.9744, 0.9921, 0.4243], ["Si", 0.2755, 0.2684, 0.4296], ["Si", 0.011, 0.5108, 0.4281], ["Si", 0.2218, 0.7299, 0.4265], ["Si", 0.5142, 0.0223, 0.4272], ["Si", 0.7139, 0.2367, 0.4263], ["Si", 0.4767, 0.4794, 0.4242], ["Si", 0.77, 0.7819, 0.4277], ["Si", 0.1228, 0.3689, 0.3869], ["Si", 0.3742, 0.1274, 0.3838], ["Si", 0.1207, 0.8787, 0.3843], ["Si", 0.3714, 0.6284, 0.3849], ["Si", 0.6146, 0.3728, 0.3808], ["Si", 0.8652, 0.1332, 0.3844], ["Si", 0.6224, 0.8791, 0.385], ["Si", 0.8684, 0.6242, 0.3869], ["Si", 0.9987, 0.2498, 0.342], ["Si", 0.2494, 0.9999, 0.3416], ["Si", 0.9967, 0.748, 0.3418], ["Si", 0.2476, 0.4977, 0.3421], ["Si", 0.4957, 0.2469, 0.3387], ["Si", 0.7483, 0.0012, 0.3409], ["Si", 0.4997, 0.7507, 0.3421], ["Si", 0.748, 0.4997, 0.3418], ["Si", 0.125, 0.125, 0.2979], ["Si", 0.375, 0.375, 0.2979], ["Si", 0.125, 0.625, 0.2979], ["Si", 0.375, 0.875, 0.2979], ["Si", 0.625, 0.125, 0.2979], ["Si", 0.875, 0.375, 0.2979], ["Si", 0.625, 0.625, 0.2979], ["Si", 0.875, 0.875, 0.2979], ["Si", 0.0, 0.0, 0.2553], ["Si", 0.25, 0.25, 0.2553], ["Si", 0.0, 0.5, 0.2553], ["Si", 0.25, 0.75, 0.2553], ["Si", 0.5, 0.0, 0.2553], ["Si", 0.75, 0.25, 0.2553], ["Si", 0.5, 0.5, 0.2553], ["Si", 0.75, 0.75, 0.2553], ["Si", 0.125, 0.375, 0.2128], ["Si", 0.375, 0.125, 0.2128], ["Si", 0.125, 0.875, 0.2128], ["Si", 0.375, 0.625, 0.2128], ["Si", 0.625, 0.375, 0.2128], ["Si", 0.875, 0.125, 0.2128], ["Si", 0.625, 0.875, 0.2128], ["Si", 0.875, 0.625, 0.2128], ["Si", 0.0, 0.25, 0.1702], ["Si", 0.25, 0.0, 0.1702], ["Si", 0.0, 0.75, 0.1702], ["Si", 0.25, 0.5, 0.1702], ["Si", 0.5, 0.25, 0.1702], ["Si", 0.75, 0.0, 0.1702], ["Si", 0.5, 0.75, 0.1702], ["Si", 0.75, 0.5, 0.1702], ["Si", 0.125, 0.125, 0.1277], ["Si", 0.375, 0.375, 0.1277], ["Si", 0.125, 0.625, 0.1277], ["Si", 0.375, 0.875, 0.1277], ["Si", 0.625, 0.125, 0.1277], ["Si", 0.875, 0.375, 0.1277], ["Si", 0.625, 0.625, 0.1277], ["Si", 0.875, 0.875, 0.1277], ["Si", 0.9989, 0.0028, 0.0847], ["Si", 0.2527, 0.2463, 0.0851], ["Si", 0.0024, 0.4979, 0.0832], ["Si", 0.2521, 0.7483, 0.0836], ["Si", 0.5032, 0.9978, 0.0835], ["Si", 0.7528, 0.2484, 0.0835], ["Si", 0.4967, 0.5045, 0.086], ["Si", 0.7545, 0.7466, 0.0852], ["Si", 0.1286, 0.3674, 0.0411], ["Si", 0.38, 0.1261, 0.0411], ["Si", 0.1249, 0.8771, 0.0432], ["Si", 0.3773, 0.6243, 0.039], ["Si", 0.6234, 0.381, 0.0455], ["Si", 0.8806, 0.1262, 0.038], ["Si", 0.6307, 0.8684, 0.0419], ["Si", 0.8811, 0.6274, 0.0403], ["Si", 0.0357, 0.2249, 0.9937], ["Si", 0.2408, 0.0093, 0.0011], ["Si", 0.9875, 0.7767, 0.9979], ["Si", 0.2667, 0.4758, 0.9987], ["Si", 0.4836, 0.2805, 0.0017], ["Si", 0.7703, 0.9754, 0.9991], ["Si", 0.5326, 0.7236, 0.9974], ["Si", 0.7354, 0.513, 0.0019], ["O", 0.6091, 0.1979, 0.8817], ["O", 0.8769, 0.1326, 0.6261], ["O", 0.2641, 0.2859, 0.5804], ["O", 0.8959, 0.5573, 0.7736], ["O", 0.3621, 0.1615, 0.9036], ["O", 0.3594, 0.05, 0.5479], ["Zn", 0.3491, 0.2275, 0.5283], ["O", 0.7961, 0.4415, 0.963], ["O", 0.049, 0.7353, 0.954], ["O", 0.1999, 0.5267, 0.9572], ["Nd", 0.8039, 0.9239, 0.6274], ["O", 0.0709, 0.46, 0.5715], ["O", 0.8839, 0.8715, 0.818], ["O", 0.0851, 0.0617, 0.5505], ["Nd", 0.3036, 0.5921, 0.7183], ["Zn", 0.274, 0.2059, 0.8174], ["Zn", 0.7447, 0.4239, 0.6476], ["Zn", 0.7346, 0.1773, 0.5902], ["Nd", 0.1572, 0.5888, 0.5156], ["O", 0.6197, 0.1252, 0.4415], ["O", 0.1022, 0.8878, 0.7583], ["O", 0.8649, 0.1051, 0.8733], ["Nd", 0.0397, 0.2478, 0.5928], ["O", 0.6788, 0.7968, 0.6808], ["O", 0.1408, 0.1166, 0.982], ["Nd", 0.5659, 0.9463, 0.5381], ["O", 0.008, 0.8519, 0.6227], ["Nd", 0.5104, 0.9994, 0.9133], ["O", 0.5551, 0.2418, 0.96], ["O", 0.9789, 0.4711, 0.4764], ["O", 0.2963, 0.4277, 0.6603], ["O", 0.5085, 0.287, 0.5422], ["Nd", 0.1138, 0.8896, 0.6857], ["O", 0.0258, 0.5429, 0.8564], ["O", 0.1633, 0.1999, 0.7659], ["O", 0.1213, 0.7909, 0.8662], ["O", 0.5426, 0.5146, 0.4685], ["Zn", 0.0229, 0.5032, 0.6886], ["O", 0.0985, 0.6581, 0.6846], ["O", 0.794, 0.9629, 0.5361], ["O", 0.2532, 0.6254, 0.5815], ["Nd", 0.9816, 0.521, 0.9269], ["Zn", 0.2977, 0.1059, 0.6052], ["Zn", 0.6469, 0.7031, 0.9114], ["O", 0.2779, 0.9135, 0.6201], ["Zn", 0.4948, 0.3696, 0.7791], ["O", 0.2532, 0.7727, 0.4741], ["O", 0.6478, 0.0554, 0.7018], ["Nd", 0.4666, 0.3526, 0.6115], ["Nd", 0.7853, 0.5397, 0.8453], ["O", 0.0957, 0.0363, 0.8837], ["O", 0.5874, 0.5684, 0.8763], ["O", 0.9105, 0.965, 0.6972], ["O", 0.6607, 0.7175, 0.7916], ["Zn", 0.2396, 0.9221, 0.8585], ["Zn", 0.6992, 0.8569, 0.8277], ["O", 0.4969, 0.7726, 0.9511], ["O", 0.3196, 0.5604, 0.8734], ["O", 0.1309, 0.2948, 0.8484], ["O", 0.6359, 0.6171, 0.9843], ["Zn", 0.6767, 0.6027, 0.4914], ["Nd", 0.269, 0.7215, 0.9219], ["Nd", 0.2282, 0.9892, 0.4941], ["Nd", 0.7629, 0.2338, 0.9317], ["Nd", 0.7246, 0.1931, 0.8222], ["Nd", 0.483, 0.9594, 0.6594], ["O", 0.4147, 0.1649, 0.6475], ["O", 0.2915, 0.9493, 0.9578], ["Nd", 0.9834, 0.6416, 0.6048], ["O", 0.2537, 0.2068, 0.4757], ["O", 0.4523, 0.9705, 0.4695], ["O", 0.1806, 0.5107, 0.7816], ["O", 0.625, 0.0284, 0.6003], ["O", 0.7966, 0.7327, 0.5847], ["Nd", 0.0233, 0.3687, 0.7828], ["O", 0.9074, 0.4759, 0.6429], ["O", 0.4818, 0.5357, 0.7549], ["O", 0.6526, 0.2783, 0.632], ["O", 0.7393, 0.3521, 0.7065], ["O", 0.0155, 0.7215, 0.532], ["Nd", 0.9145, 0.8814, 0.8947], ["Nd", 0.0722, 0.6978, 0.8012], ["Nd", 0.4549, 0.665, 0.8241], ["O", 0.3761, 0.3777, 0.9833], ["O", 0.6713, 0.8698, 0.8854], ["O", 0.3037, 0.7379, 0.7763], ["Nd", 0.8953, 0.1889, 0.6969], ["O", 0.6722, 0.3998, 0.7984], ["Zn", 0.606, 0.3696, 0.5051], ["O", 0.8804, 0.8783, 0.9827], ["O", 0.4777, 0.2427, 0.7361], ["O", 0.39, 0.8408, 0.8751], ["O", 0.8796, 0.8804, 0.4362], ["Zn", 0.9199, 0.0772, 0.5205], ["O", 0.0215, 0.0473, 0.4685], ["O", 0.7427, 0.3156, 0.4684], ["O", 0.5237, 0.7686, 0.58], ["O", 0.8614, 0.2385, 0.546], ["O", 0.3687, 0.3837, 0.4404], ["O", 0.7294, 0.7559, 0.477], ["Zn", 0.2181, 0.4681, 0.6083], ["Zn", 0.6068, 0.2305, 0.6923], ["Zn", 0.6528, 0.6315, 0.5793], ["O", 0.3992, 0.3256, 0.8263], ["Zn", 0.3552, 0.7485, 0.6057], ["O", 0.998, 0.2749, 0.9473], ["Nd", 0.0409, 0.0421, 0.8037], ["O", 0.6299, 0.0049, 0.7917], ["O", 0.8323, 0.6691, 0.9049], ["Nd", 0.2606, 0.2274, 0.7014], ["Zn", 0.8594, 0.3851, 0.5115], ["O", 0.7095, 0.0267, 0.9567], ["O", 0.8496, 0.3562, 0.8751], ["Zn", 0.2145, 0.0965, 0.9204], ["O", 0.3669, 0.9985, 0.7212], ["Nd", 0.4513, 0.3508, 0.8951], ["Nd", 0.755, 0.8968, 0.7408], ["Zn", 0.1198, 0.9507, 0.5933], ["Zn", 0.5656, 0.6822, 0.6582], ["O", 0.402, 0.7333, 0.6684], ["Nd", 0.7006, 0.5372, 0.7431], ["O", 0.2742, 0.0267, 0.8133], ["O", 0.8941, 0.1723, 0.7728], ["Zn", 0.0033, 0.2189, 0.882], ["O", 0.7158, 0.4981, 0.5361], ["O", 0.6075, 0.5352, 0.6305], ["O", 0.0486, 0.3443, 0.7082], ["O", 0.14, 0.1186, 0.6499], ["Zn", 0.1952, 0.4681, 0.8462], ["Zn", 0.2913, 0.911, 0.7672], ["Zn", 0.8619, 0.8034, 0.529], ["Zn", 0.5077, 0.0698, 0.7531], ["O", 0.1217, 0.616, 0.4366]]}, "structure_after_r2scan": {"lattice_angstrom": [[10.88, 0.0, 0.0], [0.0, 10.88, 0.0], [0.0, 0.0, 31.959]], "sites_fractional": [["Si", 0.9834, 0.9887, 0.4251], ["Si", 0.2798, 0.2655, 0.4295], ["Si", 0.0178, 0.5076, 0.4305], ["Si", 0.2221, 0.7294, 0.4299], ["Si", 0.5177, 0.0181, 0.4281], ["Si", 0.7152, 0.2352, 0.4275], ["Si", 0.4792, 0.4785, 0.4235], ["Si", 0.774, 0.7837, 0.4292], ["Si", 0.1257, 0.368, 0.3876], ["Si", 0.3771, 0.1235, 0.3843], ["Si", 0.124, 0.8744, 0.3847], ["Si", 0.3715, 0.6299, 0.3863], ["Si", 0.6177, 0.3712, 0.3811], ["Si", 0.8703, 0.1325, 0.3864], ["Si", 0.6257, 0.8774, 0.3855], ["Si", 0.8716, 0.6218, 0.3894], ["Si", 0.9996, 0.2502, 0.3422], ["Si", 0.2501, 0.9988, 0.3416], ["Si", 0.9969, 0.7464, 0.3423], ["Si", 0.2484, 0.499, 0.3426], ["Si", 0.4966, 0.2464, 0.339], ["Si", 0.7504, 0.0023, 0.3416], ["Si", 0.5002, 0.7507, 0.3423], ["Si", 0.7499, 0.5002, 0.3422], ["Si", 0.125, 0.125, 0.2979], ["Si", 0.375, 0.375, 0.2979], ["Si", 0.125, 0.625, 0.2979], ["Si", 0.375, 0.875, 0.2979], ["Si", 0.625, 0.125, 0.2979], ["Si", 0.875, 0.375, 0.2979], ["Si", 0.625, 0.625, 0.2979], ["Si", 0.875, 0.875, 0.2979], ["Si", 0.0, 0.0, 0.2553], ["Si", 0.25, 0.25, 0.2553], ["Si", 0.0, 0.5, 0.2553], ["Si", 0.25, 0.75, 0.2553], ["Si", 0.5, 0.0, 0.2553], ["Si", 0.75, 0.25, 0.2553], ["Si", 0.5, 0.5, 0.2553], ["Si", 0.75, 0.75, 0.2553], ["Si", 0.125, 0.375, 0.2128], ["Si", 0.375, 0.125, 0.2128], ["Si", 0.125, 0.875, 0.2128], ["Si", 0.375, 0.625, 0.2128], ["Si", 0.625, 0.375, 0.2128], ["Si", 0.875, 0.125, 0.2128], ["Si", 0.625, 0.875, 0.2128], ["Si", 0.875, 0.625, 0.2128], ["Si", 0.0, 0.25, 0.1702], ["Si", 0.25, 0.0, 0.1702], ["Si", 0.0, 0.75, 0.1702], ["Si", 0.25, 0.5, 0.1702], ["Si", 0.5, 0.25, 0.1702], ["Si", 0.75, 0.0, 0.1702], ["Si", 0.5, 0.75, 0.1702], ["Si", 0.75, 0.5, 0.1702], ["Si", 0.125, 0.125, 0.1277], ["Si", 0.375, 0.375, 0.1277], ["Si", 0.125, 0.625, 0.1277], ["Si", 0.375, 0.875, 0.1277], ["Si", 0.625, 0.125, 0.1277], ["Si", 0.875, 0.375, 0.1277], ["Si", 0.625, 0.625, 0.1277], ["Si", 0.875, 0.875, 0.1277], ["Si", 0.9993, 0.0015, 0.0839], ["Si", 0.2529, 0.2459, 0.0842], ["Si", 0.0011, 0.4985, 0.0825], ["Si", 0.2512, 0.7487, 0.0828], ["Si", 0.5029, 0.9978, 0.083], ["Si", 0.7524, 0.2493, 0.0827], ["Si", 0.497, 0.5037, 0.086], ["Si", 0.7541, 0.7464, 0.0847], ["Si", 0.1257, 0.3664, 0.0402], ["Si", 0.3808, 0.1257, 0.0391], ["Si", 0.1237, 0.8761, 0.041], ["Si", 0.3752, 0.6204, 0.0388], ["Si", 0.6248, 0.3848, 0.0443], ["Si", 0.878, 0.123, 0.037], ["Si", 0.6288, 0.8659, 0.041], ["Si", 0.8797, 0.6287, 0.0387], ["Si", 0.0332, 0.2217, 0.993], ["Si", 0.2392, 0.0095, 0.9984], ["Si", 0.9847, 0.7765, 0.9946], ["Si", 0.2627, 0.474, 0.9972], ["Si", 0.4841, 0.2852, 0.0008], ["Si", 0.7661, 0.9734, 0.9972], ["Si", 0.5275, 0.7206, 0.9967], ["Si", 0.7359, 0.5159, 0.9986], ["O", 0.6122, 0.2243, 0.8782], ["O", 0.8868, 0.1218, 0.6297], ["O", 0.2679, 0.273, 0.5864], ["O", 0.9011, 0.5371, 0.7655], ["O", 0.3692, 0.1465, 0.9044], ["O", 0.3845, 0.0593, 0.5481], ["Zn", 0.3471, 0.2342, 0.5299], ["O", 0.7983, 0.4427, 0.9602], ["O", 0.0453, 0.7323, 0.9506], ["O", 0.1962, 0.5212, 0.9546], ["Nd", 0.8123, 0.9138, 0.6325], ["O", 0.0618, 0.4474, 0.5829], ["O", 0.8816, 0.8756, 0.8176], ["O", 0.1036, 0.0454, 0.553], ["Nd", 0.3113, 0.586, 0.7169], ["Zn", 0.2765, 0.1915, 0.8116], ["Zn", 0.7485, 0.416, 0.6424], ["Zn", 0.7558, 0.1553, 0.5881], ["Nd", 0.1478, 0.5864, 0.5211], ["O", 0.6203, 0.1241, 0.4416], ["O", 0.1041, 0.8768, 0.7618], ["O", 0.8537, 0.0957, 0.8772], ["Nd", 0.0508, 0.2249, 0.5947], ["O", 0.6715, 0.8057, 0.6812], ["O", 0.139, 0.116, 0.9803], ["Nd", 0.572, 0.9339, 0.5417], ["O", 0.0191, 0.8428, 0.6265], ["Nd", 0.5018, 0.9685, 0.9162], ["O", 0.5591, 0.2589, 0.9586], ["O", 0.9891, 0.4626, 0.4786], ["O", 0.3057, 0.4195, 0.6646], ["O", 0.4773, 0.3422, 0.5409], ["Nd", 0.1109, 0.8865, 0.6906], ["O", 0.0517, 0.5082, 0.8472], ["O", 0.1636, 0.1841, 0.7607], ["O", 0.1233, 0.7672, 0.8631], ["O", 0.5483, 0.5178, 0.4665], ["Zn", 0.9936, 0.5162, 0.705], ["O", 0.1032, 0.6596, 0.6953], ["O", 0.8011, 0.9618, 0.5405], ["O", 0.2469, 0.6158, 0.5856], ["Nd", 0.986, 0.5, 0.9184], ["Zn", 0.3218, 0.0986, 0.6066], ["Zn", 0.669, 0.6754, 0.909], ["O", 0.3072, 0.9099, 0.6184], ["Zn", 0.49, 0.3639, 0.782], ["O", 0.2465, 0.7762, 0.4778], ["O", 0.6486, 0.0511, 0.7085], ["Nd", 0.4766, 0.3508, 0.6122], ["Nd", 0.7867, 0.5211, 0.8383], ["O", 0.092, 0.0077, 0.8824], ["O", 0.5993, 0.5517, 0.8721], ["O", 0.9083, 0.9555, 0.7015], ["O", 0.6714, 0.7066, 0.7918], ["Zn", 0.2395, 0.9032, 0.856], ["Zn", 0.7032, 0.8453, 0.831], ["O", 0.4711, 0.7725, 0.9534], ["O", 0.3331, 0.5568, 0.8725], ["O", 0.1124, 0.2401, 0.8404], ["O", 0.637, 0.6218, 0.9785], ["Zn", 0.6816, 0.6029, 0.49], ["Nd", 0.2645, 0.7076, 0.9187], ["Nd", 0.2445, 0.9908, 0.4969], ["Nd", 0.7564, 0.233, 0.9301], ["Nd", 0.7272, 0.1728, 0.8227], ["Nd", 0.4904, 0.9439, 0.6634], ["O", 0.4391, 0.1665, 0.6528], ["O", 0.2881, 0.9462, 0.9553], ["Nd", 0.9849, 0.6347, 0.6136], ["O", 0.259, 0.2023, 0.4757], ["O", 0.4591, 0.9647, 0.4709], ["O", 0.1904, 0.4931, 0.7735], ["O", 0.6325, 0.0081, 0.6052], ["O", 0.7989, 0.727, 0.5912], ["Nd", 0.032, 0.3502, 0.7824], ["O", 0.8637, 0.5319, 0.6621], ["O", 0.4886, 0.5282, 0.7556], ["O", 0.6736, 0.2904, 0.6113], ["O", 0.7077, 0.3301, 0.6989], ["O", 0.0059, 0.7061, 0.5398], ["Nd", 0.9236, 0.8652, 0.8916], ["Nd", 0.087, 0.6794, 0.7968], ["Nd", 0.4668, 0.6623, 0.8245], ["O", 0.3734, 0.3775, 0.9817], ["O", 0.673, 0.8479, 0.8892], ["O", 0.3044, 0.7216, 0.7786], ["Nd", 0.872, 0.1815, 0.7007], ["O", 0.6768, 0.3772, 0.7942], ["Zn", 0.6075, 0.374, 0.5067], ["O", 0.8765, 0.8783, 0.9783], ["O", 0.4551, 0.2265, 0.7439], ["O", 0.394, 0.8279, 0.8729], ["O", 0.8832, 0.8826, 0.4375], ["Zn", 0.9377, 0.0614, 0.5207], ["O", 0.0388, 0.036, 0.4695], ["O", 0.7413, 0.3106, 0.4709], ["O", 0.5254, 0.7511, 0.573], ["O", 0.8885, 0.2237, 0.5447], ["O", 0.3737, 0.3804, 0.4398], ["O", 0.732, 0.7599, 0.4787], ["Zn", 0.2184, 0.455, 0.6132], ["Zn", 0.5732, 0.213, 0.6958], ["Zn", 0.6587, 0.6222, 0.5784], ["O", 0.37, 0.3339, 0.8269], ["Zn", 0.3652, 0.7345, 0.605], ["O", 0.9907, 0.2707, 0.9467], ["Nd", 0.0446, 0.0382, 0.8047], ["O", 0.6277, 0.9939, 0.7959], ["O", 0.8493, 0.649, 0.8944], ["Nd", 0.2586, 0.2229, 0.6992], ["Zn", 0.866, 0.3737, 0.5129], ["O", 0.6935, 0.0298, 0.9575], ["O", 0.8612, 0.355, 0.8756], ["Zn", 0.2143, 0.0848, 0.9136], ["O", 0.3687, 0.9796, 0.7218], ["Nd", 0.4489, 0.3404, 0.8956], ["Nd", 0.7511, 0.8875, 0.7444], ["Zn", 0.1387, 0.942, 0.5994], ["Zn", 0.5795, 0.6753, 0.658], ["O", 0.4127, 0.7242, 0.6676], ["Nd", 0.7004, 0.5103, 0.7379], ["O", 0.2784, 0.0149, 0.8129], ["O", 0.8943, 0.1681, 0.7746], ["Zn", 0.9914, 0.2098, 0.8813], ["O", 0.7275, 0.4975, 0.5339], ["O", 0.6002, 0.5291, 0.629], ["O", 0.0224, 0.336, 0.7057], ["O", 0.1577, 0.0972, 0.6501], ["Zn", 0.23, 0.4616, 0.8352], ["Zn", 0.2907, 0.8951, 0.7678], ["Zn", 0.8598, 0.7971, 0.5355], ["Zn", 0.4995, 0.0553, 0.7578], ["O", 0.1276, 0.6117, 0.4409]]}, "definitions": "The barrier for holes is the channel's valence edge less the insulator's, and that for electrons is the insulator's conduction edge less the channel's. By our own rule, the glass's valence edge passes over one filled level for every 20 anions, which in oxides usually puts it 0.2 to 0.7 eV under the highest, and with nitrogen can put it further. Its conduction edge passes over up to as many empty levels that are spread over fewer than ten atoms.", "run_times": ["r²SCAN and HSE06 on the channel's crystal in our DFT code (8 atoms): 26 s on 16 vCPUs (Intel Xeon).", "melt, quench and vibrations of the glass with PET-MAD, 6 runs (108 atoms): 2,023 to 2,777 s each on 4 vCPUs (AMD EPYC).", "r²SCAN relaxation of the glass in our DFT code, 6 runs (108 atoms): 214 to 611 s each on 16 vCPUs (AMD EPYC, Intel Xeon).", "levels of the glass in our DFT code, once with HSE06 and twice with dielectric-dependent PBE0, 6 runs (108 atoms): 543 to 643 s each on 16 vCPUs (Intel Xeon).", "melt and quench of the insulator on the channel with PET-MAD, 10 runs (221 atoms): 904 to 1,437 s each on 16 vCPUs (AMD EPYC).", "r²SCAN relaxation of the stack in our DFT code, 10 runs (221 atoms): 202 to 456 s each on 16 vCPUs (AMD EPYC, Intel Xeon)."]}